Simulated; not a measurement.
{"formula": "MnFe2PtN", "space_group": "P4/mmm", "property": "optical response and colour of a metal", "method": {"name": "r²SCAN", "program": "dft", "known_error": "In our tests on 21 metals, its reflectance near 633 nm missed the measured one by 4 percentage points in the median, but by 19 to 28 in copper, TiN and AuAl₂, and in an earlier test by 38 in VN."}, "notes": ["The spectrum is that of independent particles, without local fields or spin–orbit coupling. The free electrons' damping isn't calculated, but taken as 0.1 eV. The transitions between bands are smeared by 0.1 eV, and their lifetimes, which would smooth peaks and dips, are left out.", "A reflectance is a flat surface's at normal incidence, and the colour is that of its mirror reflection in daylight. They and ε are means over polarisations. The film is free-standing and has that mean ε, and the sunlight is AM1.5G. The sphere is far smaller than the wavelength, and a value for a range is a mean over photon energy. The dip is the lowest clear local minimum from 390 to 750 nm, and its place is only rough.", "These are the figures of the magnetic order that is given, and can change much with that order. The plasma energy and colour can be far off if the moments are false.", "The lowest plasmon is taken as the first energy at which ε₁ rises through zero with an ε₂ under 2, or under 5 if that zero is sharp. The strongest peak of energy loss can lie far higher. Over 8 eV ε₁ often grazes zero, so the plasmon can be many eV wide, and another zero could have counted. Its energy hasn't been tested against measurement.", "The remaining notes are on the crystal's structure and ground state.", "r²SCAN can give a metal moments that are too large, or that the real one lacks, and can choose the wrong order."], "values": {"unscreened_plasma_energy_of_free_electrons_eV": 3.6, "least_unscreened_plasma_energy_over_polarisations_eV": 3.45, "polarisation_of_plasmon_and_onset": "along c", "lowest_plasmon_eV": 18.89, "interband_onset_eV": null, "reflectance_percent": {"450 nm": 44, "550 nm": 49, "633 nm": 45, "650 nm": 45}, "permittivity_at_633_nm": {"ε1": 6.9, "ε2": 16}, "dip_in_reflectance": {"wavelength_nm": 440, "reflectance_percent": 44}, "interband_ε2": {"0.5 eV": 43, "0.75 eV": 28, "1 eV": 27, "1.25 eV": 23, "1.5 eV": 20, "2 eV": 16, "3 eV": 18, "5 eV": 9.9}, "colour_CIELAB": {"L*": 75, "a*": -4, "b*": 2, "C*": 4}, "sunlight_absorbed_by_an_opaque_piece_percent": 48, "daylight_through_a_10_nm_film_percent": 25, "width_of_hyperbolic_range_eV": 0.0, "absorption_of_a_small_sphere_in_water_um2_per_um3": {"400 to 700 nm": 13, "700 to 1350 nm": 6.1}, "mean_interband_ε2_from_800_to_2500_nm": 27}, "structure": {"cell": {"a": 3.845, "c": 3.991}, "sites": [["Mn", "1a", 0, 0, 0], ["Fe", "2e", 0, 0.5, 0.5], ["Pt", "1c", 0.5, 0.5, 0], ["N", "1b", 0, 0, 0.5]], "relaxed_in": "r²SCAN", "starting_structure": "a calculated one from the Alexandria database"}, "ground_state": {"method": "r²SCAN", "program": "dft", "energy_above_hull_meV_per_atom": 42, "magnetic_order": "ferromagnetic"}, "notes_on_the_results": {"notes": ["The free electrons' plasma energy is 3.60 eV (3.5 across c and 3.9 along c). The plasmon is given for light polarised along c, where the crystal conducts best. That polarisation's ε₁ first rises through zero at 0.88 eV, but with an ε₂ of 28 that is too damped to count as a plasmon. The lowest zero that is sharp, or has little loss, is the plasmon at 18.89 eV.", "For light polarised along c, the ε₂ of the transitions between bands is already over 1 at 0.3 eV, the lowest energy that is looked at, so no onset is given. A clear window, in which it stays under 1 just above the plasmon, is looked for only where the plasmon lies under 5 eV.", "At 633 nm, depending on the polarisation, it reflects 44% across c and 49% along c, a contrast of 5 points.", "The absorption of a small sphere of it in water has no strong, clear peak between 0.5 and 5 eV, but rises to 50 μm² per μm³ by 5 eV. The sphere's plasmon needs ε₁ near −3.5 and a small ε₂.", "From 3.12 eV to 3.51 eV, ε₁ is negative for one polarisation and positive for another, and that is the widest of several such stretches. But to count as hyperbolic it has to be larger in size than ε₂ in both, and no such range is 0.05 eV wide. Within that stretch it comes nearest at 3.20 eV, where ε is −0.83 + 16i across c and 2.4 + 13i along c."]}, "run_times": {"this_property": ["r²SCAN single point with independent-particle optics (5 atoms, 1,600 k-points, 800-point k-mesh for the optics, 81 bands, k·p interpolation between the k-points, spin-polarised): 85 s on 4 vCPUs (AMD EPYC)."]}}